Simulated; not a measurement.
{"formula": "Mg30CoNbO32", "space_group": "P4/mmm", "property": "effective masses", "method": {"name": "r²SCAN+U without spin–orbit coupling or phonons, as the bare bands' conductivity masses, averaged over each edge's carriers at 300 K", "program": "The DFT code and BoltzTraP2 26.3.1"}, "notes": ["A carrier's mass is the harmonic mean over directions.", "The distance to the next band is the least at one k-point, among the states within 0.1 eV of the edge.", "A density-of-states mass is that of one band with both spins which would hold as many carriers.", "The moments are held in their order, which a real crystal may have lost at 300 K. Another order, even of nearly the same energy, can halve or double a heavy mass.", "Values are capped at 50 mₑ. A heavier mass is only rough, and the interpolation's noise can make it far too light.", "The calculated cell is nearly 32 copies of a smaller one. That folds the bands, so the next band can be the same one, brought from another wavevector.", "These masses can depend strongly on the U, and with the same U two codes differed by a quarter in one of our tests. Real carriers in such a crystal may hop as small polarons, which are left out.", "The remaining notes are on the crystal's structure and ground state.", "r²SCAN+U can choose the wrong magnetic order, or give one to a crystal that really has none."], "caution": "Some of these results are doubtful; see the notes after them.", "structure": {"cell": {"a": 8.445, "c": 8.468}, "sites": [["Mg", "1a", 0, 0, 0], ["Mg", "1c", 0.5, 0.5, 0], ["Mg", "2e", 0, 0.5, 0.5], ["Mg", "2f", 0, 0.5, 0], ["Mg", "4j", 0.2485, 0.2485, 0], ["Mg", "4k", 0.2413, 0.2413, 0.5], ["Mg", "8s", 0.2469, 0, 0.2514], ["Mg", "8t", 0.2463, 0.5, 0.246], ["Co", "1b", 0, 0, 0.5], ["Nb", "1d", 0.5, 0.5, 0.5], ["O", "2g", 0, 0, 0.2381], ["O", "2h", 0.5, 0.5, 0.2408], ["O", "4i", 0, 0.5, 0.2485], ["O", "4l", 0.2518, 0, 0], ["O", "4m", 0.2629, 0, 0.5], ["O", "4n", 0.2497, 0.5, 0], ["O", "4o", 0.2496, 0.5, 0.5], ["O", "8r", 0.2505, 0.2505, 0.2511]], "relaxed_in": "r²SCAN+U (U = 2.3 eV on Co)", "starting_structure": "a calculated one from the Materials Project"}, "values": {"electron_mass_mₑ": 39, "electron_masses_by_direction_mₑ": {"in the ab plane": 26, "along c": "over 50"}, "electron_density_of_states_mass_mₑ": 8.3, "effective_density_of_conduction_states_at_300_K_per_cm3": 5.9e+20, "distance_to_the_next_conduction_band_of_its_spin_eV": 1.08, "distance_to_the_conduction_bottom_of_the_other_spin_eV": 0.84, "hole_mass_mₑ": "over 50", "hole_masses_by_direction_mₑ": {"in the ab plane": "over 50", "along c": "over 50"}, "hole_density_of_states_mass_mₑ": 18, "effective_density_of_valence_states_at_300_K_per_cm3": 1.9e+21, "distance_to_the_next_valence_band_of_its_spin_eV": 0.0, "distance_to_the_valence_top_of_the_other_spin_eV": 0.9}, "ground_state": {"method": "r²SCAN+U", "program": "dft", "energy_above_hull_meV_per_atom": 69, "magnetic_order": "ferrimagnetic"}, "notes_on_the_results": {"notes": ["Electrons: 26.2 mₑ in the ab plane and over 100000 along c, with a harmonic mean of 39.3. Their density-of-states mass, that of one band with both spins which would hold as many carriers as all their valleys do, is 8.25 mₑ. At the edge's own wavevector, the next band of its spin lies 3.14 eV higher. Among the states within 0.1 eV of the edge, that vertical distance falls to about 1.08 eV. The other spin's edge lies about 0.84 eV higher.", "Holes: 130 mₑ in the ab plane and 80 along c, with a harmonic mean of 110. Their density-of-states mass, that of one band with both spins which would hold as many carriers as all their valleys do, is 18.2 mₑ. Two bands of one spin meet at the edge, to within 5 meV. The other spin's edge lies about 0.90 eV lower.", "The gap of these bands, 0.86 eV, is well under HSE06's, 1.69, but HSE06 can overstate the gaps of such compounds, so either may be the nearer.", "The interpolation failed our checks on a uniform k-mesh of 125 points, so these masses are from one of 250, with any finer points near the band edges.", "The remaining notes are on the crystal's structure and ground state.", "The lowest calculated mixture of competing phases rests on the fitted energy of Co, with which that metal's compounds are usually off by 0.1 eV for each of its atoms, and seldom by over 0.3. Alloys and other metal-rich compounds of Co are left out in r²SCAN+U, and one of them might lower the mixture.", "The crystal has moments on Nb, which has no U, and in our tests on such compounds the gap in r²SCAN+U was typically a third of HSE06's."], "on_the_method": {"known_error": "We have no test on magnets or on bands as narrow as its electrons' and holes', whose masses depend strongly on the functional and the U, and whose real carriers often hop as small polarons."}}, "run_times": {"this_property": ["r²SCAN+U single point with band energies, 8 runs (64 atoms, 150 k-points, spin-polarised): from 1.9 min (bands at 38 k-points) to 9.1 min (bands at 320 k-points) on 16 vCPUs, summing to 40 min.", "BoltzTraP2, band interpolation and Boltzmann transport, 2 runs (64 atoms, 6 bands): 2 s (23 irreducible k-points) and 2 s (42 irreducible k-points) on 4 vCPUs (AMD EPYC).", "Together these used 11 vCPU-hours."]}}